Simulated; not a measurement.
{"formula": "BaAu2SiTe4", "space_group": "I222", "property": "lattice thermal conductivity", "of": {"temperature_K": 300}, "method": {"name": "the phonons' Boltzmann equation with three-phonon, four-phonon and isotope scattering, and wave-like tunnelling between branches, on forces from r²SCAN+rVV10", "program": "The DFT code, phono3py 4.13 and FourPhonon 1.3, with our own scripts for the force constants", "known_error": "In our test of r²SCAN near 300 K on 7 crystals with such strongly damped phonons, it was typically a factor of 1.4 from the measured value, and mostly too low."}, "notes": ["The crystal is taken as perfectly ordered, and any mixing of its elements on one kind of site, as in a solid solution, would usually lower the conductivity, and greatly if their masses differ widely.", "The conductivity is a mean over directions, for the perfect lattice as it is at 0 K, whether or not that survives to this temperature.", "The force constants were fitted to the forces in 178 randomly displaced supercells, without the long-range forces of Born charges, for which the crystal's gap in r²SCAN+rVV10 is too narrow.", "The strongest bonds set the cubic forces' share, which says little of a loosely held atom.", "The carriers' medians are weighted by the heat that each mode carries, and that of the free path needn't be the product of the other two. These medians follow whichever modes still carry the heat, so more scattering can raise them.", "The carriers' speed along a direction is only its part that way, and the figures that name no direction are of the mean.", "Branches are counted from the lowest at each wavevector.", "The phonons' mesh has 1,458 wavevectors, and a listed mode's share of the heat is that of all its equivalent wavevectors together. The modes nearest Γ also stand for the longer waves that the mesh misses, so their shares, and those of the lowest frequencies, depend on the mesh. The four-phonon rates are sampled at random, so the lifetime and share of a mode that is scattered mostly that way can be far off.", "Tunnelling between branches is in the conductivity, and is left out of the shares of the heat and of the medians.", "Wavevectors q are in the reciprocal axes of the conventional cell.", "The values leave out spin–orbit coupling.", "The remaining notes are on the crystal's structure and ground state.", "The ground state's two gaps alone don't show whether spin–orbit coupling has inverted the bands.", "Without spin–orbit coupling, a narrow gap in r²SCAN+rVV10 of a compound of Sb, Te, Hg or Tl can be too wide as well as too narrow."], "caution": "Some of these results are doubtful; see the notes after them.", "values": {"conductivity_W_per_m_K": 0.57, "conductivity_by_axis_W_per_m_K": {"a": 0.79, "b": 0.33, "c": 0.59}, "isotopically_pure_conductivity_W_per_m_K": 0.57, "conductivity_in_100_nm_grains_W_per_m_K": 0.5, "conductivity_by_axis_within_one_100_nm_grain_W_per_m_K": {"a": 0.69, "b": 0.29, "c": 0.51}, "frequency_below_which_heat_is_carried_in_100_nm_grains_cm-1": {"50%": 29, "90%": 74}, "percent_of_heat_by_the_lowest_three_branches_in_100_nm_grains": 43, "lattice_thermal_diffusivity_mm2_per_s": 0.47, "isochoric_heat_capacity_MJ_per_m3_K": 1.22, "heat_carriers": {"median_free_path_nm": 5.1, "median_speed_km_per_s": 1.0, "median_lifetime_ps": 5.4, "percent_of_heat_capacity_that_carries_half_the_heat": 3.5}, "heat_carriers_along_the_best_direction": {"median_speed_km_per_s": 0.91, "median_lifetime_ps": 5.4, "percent_of_heat_capacity_that_carries_half_the_heat": 1.7}, "heat_carriers_along_the_worst_direction": {"median_speed_km_per_s": 0.71, "median_lifetime_ps": 6.1, "percent_of_heat_capacity_that_carries_half_the_heat": 1.2}, "frequency_below_which_heat_is_carried_cm-1": {"50%": 24, "90%": 70}, "percent_of_heat_by_frequency_cm-1": {"0 to 10": 16, "10 to 20": 24, "20 to 30": 16, "30 to 40": 12, "40 to 50": 13, "50 to 60": 5, "60 to 70": 3, "70 to 80": 2, "80 to 90": 2, "90 to 100": 2, "over 100": 4}, "percent_of_heat_by_branch": {"1": 16, "2": 25, "3": 7, "4": 13, "5": 9, "6": 8, "7 to 24": 22}, "modes_that_carry_the_most_heat": [{"branch": 2, "at": "q = (0, 0, 1/9)", "equivalent_wavevectors": 2, "frequency_cm-1": 6, "speed_km_per_s": 1.4, "lifetime_ps": 180, "percent_of_heat": 2.5}, {"branch": 4, "at": "q = (1/9, 0, 1/9)", "equivalent_wavevectors": 4, "frequency_cm-1": 18, "speed_km_per_s": 2.6, "lifetime_ps": 17, "percent_of_heat": 1.8}, {"branch": 4, "at": "q = (1/9, 0, 0)", "equivalent_wavevectors": 2, "frequency_cm-1": 16, "speed_km_per_s": 2.8, "lifetime_ps": 24, "percent_of_heat": 1.8}, {"branch": 2, "at": "q = (1/9, 0, 1/9)", "equivalent_wavevectors": 4, "frequency_cm-1": 10, "speed_km_per_s": 1.4, "lifetime_ps": 54, "percent_of_heat": 1.6}, {"branch": 3, "at": "q = (0, 0, 1/9)", "equivalent_wavevectors": 2, "frequency_cm-1": 9, "speed_km_per_s": 2.1, "lifetime_ps": 43, "percent_of_heat": 1.4}, {"branch": 2, "at": "q = (1/9, 1/9, 1/9)", "equivalent_wavevectors": 8, "frequency_cm-1": 10, "speed_km_per_s": 1.3, "lifetime_ps": 30, "percent_of_heat": 1.4}, {"branch": 4, "at": "q = (1/9, 1/9, 1/9)", "equivalent_wavevectors": 8, "frequency_cm-1": 22, "speed_km_per_s": 2.4, "lifetime_ps": 8.0, "percent_of_heat": 1.2}, {"branch": 2, "at": "q = (1/9, 1/9, 0)", "equivalent_wavevectors": 4, "frequency_cm-1": 8, "speed_km_per_s": 1.2, "lifetime_ps": 51, "percent_of_heat": 1.1}], "heat_capacity_weighted_anharmonic_linewidth_percent_of_frequency": 4.8, "that_linewidth_without_four_phonon_scattering_percent": 2.3, "cubic_forces_at_classical_thermal_displacements_percent_of_harmonic": 23, "four_phonon_percent_of_heat_carrying_phonons_scattering": 25, "tunnelling_percent_of_conductivity": 14}, "structure": {"cell": {"a": 7.174, "b": 8.279, "c": 8.738}, "sites": [["Ba", "2a", 0, 0, 0], ["Au", "4j", 0, 0.5, 0.1676], ["Si", "2c", 0, 0, 0.5], ["Te", "8k", 0.201, 0.1814, 0.6653]], "relaxed_in": "r²SCAN+rVV10", "starting_structure": "a calculated one from the Open Quantum Materials Database"}, "ground_state": {"method": "r²SCAN+rVV10", "program": "dft", "energy_above_hull_meV_per_atom": 39, "magnetic_order": "none"}, "notes_on_the_results": {"notes": ["The conductivity would be 36% higher without four-phonon scattering, and 1% lower in the relaxation-time approximation.", "Our own correction for the longest sound waves, which phono3py's mesh samples poorly, gives 7% of the conductivity.", "The grains' walls are taken to scatter every phonon. The conductivity in grains includes 0.08 W/(m K) of tunnelling, which was calculated again with the walls' scattering added to the modes' widths. The values by axis within one grain include tunnelling.", "Tunnelling isn't calculated again for the mean values without four-phonon scattering and with one isotope of each element, but is held at 0.08 W/(m K).", "By the fitted force constants, the lowest optical mode at Γ is 12 cm⁻¹, with 34% of its kinetic energy on Au, 33% on Te and 32% on Ba; and the lowest mode of the waves that double the cell, at q = (1/2, 1/2, 0), is 14 cm⁻¹, with 54% of its kinetic energy on Te and 40% on Au. Under 40 cm⁻¹ the fit can be off by tens of cm⁻¹, and can hide a weak instability. A mode can be low because its atoms are heavy, so these shares needn't show which atom is held most loosely.", "At 300 K its phonons are strongly damped. Heat then also shifts their frequencies, which is left out, and can change the value by a third or more.", "A separate calculation of its harmonic spectrum, by frozen waves, found no imaginary mode at its own wavevectors."]}, "run_times": {"this_property": ["Drawing of randomly displaced supercells: 1 s on 4 vCPUs (AMD EPYC).", "r²SCAN+rVV10 single point, 182 runs: from 15 s (24 atoms, 24 k-points) to 60 s (40 atoms, 50 k-points) on 16 vCPUs, summing to 77 min.", "phono3py and FourPhonon, phonon Boltzmann transport with three-phonon scattering and randomly sampled four-phonon processes, after a fit of force constants to given forces (8 atoms, 1,458 three-phonon q-points): 7.4 min on 16 vCPUs (AMD EPYC).", "Together these used 23 vCPU-hours."]}}